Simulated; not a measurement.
{"formula": "MnTa2O6", "space_group": "Pbcn", "property": "altermagnetism and spin splitting", "method": {"name": "r²SCAN+U (U = 1.7 eV on Mn)", "program": "dft", "known_error": "Its classing of a given order agreed with a second analysis for all 137 antiferromagnets in our tests, so it is as sure as the calculated order and structure."}, "notes": ["These values belong to the calculated collinear order, which may well not be the real one, and another order would have others.", "The values leave out spin–orbit coupling.", "The remaining notes are on the crystal's structure and ground state.", "In our tests on oxides of divalent Mn or Ni, the gap in r²SCAN with a U was mostly too narrow, by up to 1.8 eV.", "r²SCAN+U can choose the wrong magnetic order, or give one to a crystal that really has none."], "values": {"is_altermagnet": false, "largest_spin_moment_within_a_sphere_μB": 4.23, "best_other_order_less_best_altermagnet_meV_per_magnetic_atom": -2.1}, "structure": {"cell": {"a": 14.458, "b": 5.787, "c": 5.091}, "sites": [["Mn", "4c", 0, 0.1732, 0.25], ["Ta", "8d", 0.1624, 0.3234, 0.7354], ["O", "8d", 0.0821, 0.1172, 0.5956], ["O", "8d", 0.0996, 0.4014, 0.0589], ["O", "8d", 0.2442, 0.3716, 0.4101]], "relaxed_in": "r²SCAN+U (U = 1.7 eV on Mn)", "starting_structure": "a measured one from the Crystallography Open Database"}, "ground_state": {"method": "r²SCAN+U", "program": "dft", "energy_above_hull_meV_per_atom": 0, "magnetic_order": "antiferromagnetic"}, "notes_on_the_results": {"notes": ["In the calculated order, spins are opposed in all of the Mn–Mn pairs at 3.24 Å and in all at 4.56 Å. The real crystal's pattern can be another.", "It isn't an altermagnet, since an inversion takes one spin's atoms to the other's, which makes the two spins' bands the same at every k-point. Of the orders that were searched, the best altermagnet lies 2.1 meV per Mn higher. That compares the best order of each sort on the structure and k-points of the search's rougher runs, and so leaves out what each gains by relaxing."]}}